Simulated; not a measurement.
{"formula": "Ba4AgAuO6", "space_group": "Cmcm", "property": "point defect", "of": {"defect": "Ba on Ag's site"}, "method": {"name": "r²SCAN supercell at one k-point, searched from several starting structures in PBEsol, relaxed in VASP, given its energies by single points in our DFT code, corrected for its size, and set against HSE06's band edges", "program": "VASP 6.6.1 for the supercells' structures, with our DFT code for their energies, our DFT code for the band edges and the permittivity, and pydefect 0.10.1 for the correction", "known_error": "This sort of defect wasn't checked systematically, but donors' levels deeper than 0.1 eV were 0.4 eV from measured ones on average, and anion vacancies' 0.6 eV; formation energies were 0.5 eV off for Schottky and Frenkel pairs, nearly all in halides, and a like calculation of neutral oxygen vacancies was 0.8 eV off. All those tests but the oxygen vacancies' had VASP's energies for the supercells, and not our DFT code's. The cells weren't relaxed again in our DFT code, which would usually change the energies only slightly."}, "notes": ["Charges from +1 to −3 were calculated, in a supercell of 72 atoms whose images lie 10.9 Å apart. There, at one mean-value k-point, away from Γ, VASP relaxed 19 defect structures with PBEsol, and then, with r²SCAN, the best at each charge that the defect held. A relaxation stops, often at its first step in the second functional, once it is predicted to gain under 4 meV more in the first or 8 meV in the second, and that gain is counted. One that runs out of steps may have up to 50 meV left. The size correction (after Kumagai and Oba) uses a static permittivity of 12 to 20 by axis.", "O₂ is taken as no richer than at 1000 K and 1 bar, and all else is at 0 K.", "This Ba has its usual valence at a charge of +1, so at −3 the last electrons may be trapped on the host's atoms beside it. Only the nearest neighbours are listed, so longer bonds may be left out. HSE06 often makes so wide a gap too narrow, by a few tenths of an eV or, in the widest, by over 2 eV, so levels may lie further from one edge or both than is given, and one just inside the true gap may be missed. The edges' error also passes into the formation energies of charged states, and of those with a shallow or localised carrier.", "The remaining notes are on the crystal's structure and ground state.", "r²SCAN puts Cu's and Ag's filled d levels too high, so such a compound's gap is typically 0.8 to 1.5 eV too narrow, and can close."], "caution": "Some of these results are doubtful; see the notes after them.", "structure": {"cell": {"a": 13.258, "b": 5.807, "c": 11.431}, "sites": [["Ag", "4c", 0, 0.4052, 0.25], ["Ba", "8e", 0.3536, 0, 0], ["Ba", "8g", 0.1457, 0.9338, 0.25], ["Au", "4a", 0, 0, 0], ["O", "8e", 0.1538, 0, 0], ["O", "8f", 0, 0.27, 0.6089], ["O", "8g", 0.1598, 0.4022, 0.25]], "relaxed_in": "r²SCAN", "starting_structure": "a measured one from the Crystallography Open Database"}, "values": {"host_band_gap_eV": 3.06, "stable_charges": null, "transition_levels": [{"charges": "+1/0", "above_valence_band_eV": null, "below_conduction_band_eV": null}, {"charges": "0/-1", "above_valence_band_eV": null, "below_conduction_band_eV": null}], "formation_energy_with_fermi_level_at_valence_band_top_eV": {"+1": 0.22, "0": null, "-1": 4.44}, "formation_energy_with_fermi_level_in_mid_gap_eV": null, "growth_for_these_energies": {"favours_the_defect": "most", "chemical_potentials_from_elements_at_0_K_eV": {"Ba": -4.28, "Ag": 0.0}, "in_equilibrium_with": ["elemental Ag", "solid Ba₉Au₂O₁₂ from the Materials Project"]}, "opposite_growth": {"chemical_potentials_from_elements_at_0_K_eV": {"Ba": -4.57, "Ag": -0.01}, "in_equilibrium_with": ["O₂ gas at 1000 K and 1 bar", "solid Ag₈Au from Alexandria", "solid Ag₃Au from the Materials Project"], "adds_to_formation_energy_eV": 0.28}, "unpaired_electrons": {"+1": 0, "0": 1, "-1": 0}}, "ground_state": {"method": "r²SCAN", "program": "our DFT code", "energy_above_hull_meV_per_atom": 0, "magnetic_order": "none"}, "notes_on_the_results": {"notes": ["Aligned by the mean electrostatic potential, HSE06's valence-band top lies 0.54 eV below r²SCAN's, and its conduction-band bottom 0.34 eV above r²SCAN's, whose gap is 2.18 eV with the supercell's settings. These values leave out spin–orbit coupling, which hardly changes the ground state's gap. Unless it is said below, a deep level stays put while those edges move, so its depth changes by that edge's shift.", "The formation energies and levels are from single points in our DFT code with r²SCAN, at the same k-point, on the structures that VASP relaxed: the perfect cell's and the defect's at charges of +1, 0, −1, −2 and −3, and also as the trapped electron distorts it. The elements' energies are our DFT code's too, as the chemical potentials are. The structures, the spins, the orbitals that decide which states count and the relaxation that follows a capture are VASP's. So are r²SCAN's own gap and band edges above.", "The charges' crossing (+1/−1) lies 2.11 eV above the valence-band top.", "At a charge of +1, it has 4 O at 2.42 to 2.57 Å, where Ag had 4 O at 2.12 to 2.48 Å. At a charge of −1, it has 4 O at 2.39 to 2.55 Å, where Ag had 4 O at 2.12 to 2.48 Å. At a charge of −3, it has 4 O at 2.39 to 2.52 Å, where Ag had 4 O at 2.12 to 2.48 Å. At a charge of 0 the defect has the localised electron. 39% of its orbital is on one Au, with 48% in all on four O nearby. The Au's 4 bonds to O, of 2.00 to 2.04 Å, lengthen by between 0.06 and 0.21 Å.", "The following capture's numbers are only for information, and aren't settled, since the energy of one of its two charges isn't. At a charge of 0 the defect can capture a hole from the valence-band top, which frees 1.98 eV. The atoms then move, by 2.8 amu^½ Å in mass-weighted distance, and give 0.89 eV to phonons, so the emission peaks at 1.09 eV. Of that relaxation, 0.17 eV is the correction for the cell's size, mostly for the ions' polarisation beyond it. The motion and its forces are only those within the cell. By the forces that set off that motion, the phonons' mean energy is 47 meV, and so the Huang–Rhys factor is 19. That makes the band 0.48 eV wide at half its height in the cold, and 0.57 eV at 300 K. The two states' parabolas cross 0.33 eV up, which is the classical barrier to capture without light. Any error in HSE06's gap passes into these energies.", "At a charge of 0 the electron is loosely trapped. In our tests such ones came out up to 1.1 eV deeper than in HSE06, so that charge's energy and levels aren't settled. At a charge of −3, but for the move of the conduction-band bottom to HSE06's, electrons are bound hardly more deeply than in the perfect crystal, if at all, and may lie on the host. So that charge isn't counted. That charge may be the lowest in mid-gap, so the energy there isn't settled. Whether a charge more negative than −1 is stable isn't known, since that turns on an energy that this method can't give.", "These numbers aren't settled, and are only for information. The charges that came out stable are +1, 0, −1 and −3. With the Fermi level at the valence-band top, the formation energy came out at 2.20 eV at a charge of 0, 7.02 eV at −2 and 9.28 eV at −3. A localised carrier's energy is from an orbital of the distorted cell without it, and moves with its band edge from r²SCAN to HSE06. Counted from the valence-band top, the runs put the level (+1/0) at 1.98 eV, the level (0/−1) at 2.25 eV and the level (−1/−3) at 2.42 eV. In mid-gap the formation energy came out at 1.75 eV."]}, "run_times": {"this_property": ["Our DFT code, r²SCAN single point (24 atoms, 24 k-points): 23 s on 4 vCPUs (AMD EPYC).", "Our DFT code, HSE06 single point with band energies (24 atoms, 24 k-points, bands at 5 k-points): 4.9 min on 16 vCPUs (AMD EPYC).", "Our DFT code, r²SCAN single point with band energies (24 atoms, 75 k-points, bands at 4 k-points): 11 s on 16 vCPUs (AMD EPYC).", "Our DFT code, r²SCAN DFPT Γ-point phonons, permittivity and Born charges with their ground state (24 atoms, 40 k-points, further k-points of its own for the field's response): 8.4 min on 16 vCPUs (Intel Xeon).", "pydefect, finite-size charge corrections, 29 runs: 2 to 7 s each on 4 vCPUs, summing to 96 s.", "Our DFT code, r²SCAN single point, 7 runs (72 atoms, 1 k-point): from 29 s to 2.1 min (spin-polarised, charged cell) on 4 vCPUs (Intel Xeon), summing to 8.8 min.", "Our DFT code, r²SCAN single point with band energies (24 atoms, 75 k-points, bands at 13 k-points): 87 s on 4 vCPUs (Intel Xeon).", "Its runs, timed or not, include those on the perfect crystal, and any on an element, but not those behind its hull of competing phases."]}}